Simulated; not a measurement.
{"formula": "MgTi2O5", "space_group": "Cmcm", "property": "point defect", "of": {"defect": "interstitial O"}, "method": {"name": "r²SCAN supercell at one k-point, searched from several starting structures in PBEsol, relaxed in VASP, given its energies by single points in our DFT code, corrected for its size, and set against HSE06's band edges", "program": "VASP 6.6.1 for the supercells' structures, with our DFT code for their energies, our DFT code for the band edges and the permittivity, and pydefect 0.10.1 for the correction", "known_error": "This sort of defect wasn't checked systematically, but donors' levels deeper than 0.1 eV were 0.4 eV from measured ones on average, and anion vacancies' 0.6 eV; formation energies were 0.5 eV off for Schottky and Frenkel pairs, nearly all in halides, and a like calculation of neutral oxygen vacancies was 0.8 eV off. All those tests but the oxygen vacancies' had VASP's energies for the supercells, and not our DFT code's. The cells weren't relaxed again in our DFT code, which would usually change the energies only slightly. A capture's relaxation and emission peak are more sensitive to that."}, "notes": ["Charges from +4 to −2 were calculated, in a supercell of 80 atoms whose images lie 9.7 Å apart. There, at one mean-value k-point, away from Γ, VASP relaxed 24 defect structures with PBEsol, and then, with r²SCAN, the best at each charge that the defect held. A relaxation stops, often at its first step in the second functional, once it is predicted to gain under 4 meV more in the first or 8 meV in the second, and that gain is counted. One that runs out of steps may have up to 50 meV left. The size correction (after Kumagai and Oba) uses a static permittivity of 19 to 27 by axis.", "The remaining notes are on the crystal's structure and ground state.", "In a wide-gap oxide of Ti, V, Nb, Ta, Mo or W, the gap in r²SCAN is typically 0 to 15% below the measured edge of absorption, by our tests."], "caution": "Some of these results are doubtful; see the notes after them.", "structure": {"cell": {"a": 3.729, "b": 9.725, "c": 10.015}, "sites": [["Mg", "4c", 0, 0.196, 0.25], ["Ti", "8f", 0, 0.1328, 0.5672], ["O", "4c", 0, 0.7832, 0.25], ["O", "8f", 0, 0.0465, 0.113], ["O", "8f", 0, 0.3137, 0.0623]], "relaxed_in": "r²SCAN", "starting_structure": "a calculated one from the Materials Project"}, "values": {"host_band_gap_eV": 4.48, "stable_charges": [3, 2, 1, 0, -2], "further_charges_may_be_stable": true, "transition_levels": [{"charges": "+3/+2", "above_valence_band_eV": 0.56, "below_conduction_band_eV": 3.92}, {"charges": "+2/+1", "above_valence_band_eV": 0.84, "below_conduction_band_eV": 3.64}, {"charges": "+1/0", "above_valence_band_eV": 1.21, "below_conduction_band_eV": 3.27}, {"charges": "0/-2", "above_valence_band_eV": 3.03, "below_conduction_band_eV": 1.45}], "formation_energy_with_fermi_level_at_valence_band_top_eV": {"+3": -0.6, "+2": -0.04, "+1": 0.79, "0": 2.01, "-1": 5.83, "-2": 8.06}, "formation_energy_with_fermi_level_in_mid_gap_eV": 2.01, "growth_for_these_energies": {"favours_the_defect": "most", "chemical_potentials_from_elements_at_0_K_eV": {"O": -1.1}, "in_equilibrium_with": ["O₂ gas at 1000 K and 1 bar"]}, "opposite_growth": {"chemical_potentials_from_elements_at_0_K_eV": {"O": -3.85}, "in_equilibrium_with": ["solid MgTiO₃ from the Materials Project", "solid Mg₁₁Ti₂₅O₆₀ from the Materials Project"], "adds_to_formation_energy_eV": 2.75}, "unpaired_electrons": {"+3": 1, "+2": 0, "+1": 1, "0": 0, "-2": 0}, "capture_of_a_carrier": {"charge_before": 1, "captures": "electron", "zero_phonon_line_eV": 3.27, "relaxation_energy_eV": 1.61, "mean_phonon_energy_meV": 73, "huang_rhys_factor": 22.1, "classical_barrier_to_nonradiative_capture_eV": 0.43, "emission_peak_if_radiative_eV": 1.66, "emission_width_at_300_K_eV": 0.86}}, "ground_state": {"method": "r²SCAN", "program": "our DFT code", "energy_above_hull_meV_per_atom": 0, "magnetic_order": "none"}, "notes_on_the_results": {"notes": ["Aligned by the mean electrostatic potential, HSE06's valence-band top lies 0.66 eV below r²SCAN's, and its conduction-band bottom 0.58 eV above r²SCAN's, whose gap is 3.24 eV with the supercell's settings. Unless it is said below, a deep level stays put while those edges move, so its depth changes by that edge's shift.", "The formation energies and levels are from single points in our DFT code with r²SCAN, at the same k-point, on the structures that VASP relaxed: the perfect cell's and the defect's at charges of +4, +3, +2, +1, 0, −1 and −2. The elements' energies are our DFT code's too, as the chemical potentials are. The structures, the spins, the orbitals that decide which states count and the relaxation that follows a capture are VASP's. So are r²SCAN's own gap and band edges above, and the energy by which the perfect crystal traps a carrier, which therefore compares only roughly with the energies here.", "The level (0/−2) takes more than one electron at once (negative U), and there the charge −1 lies 0.80 eV higher. It isn't clear whether one of its orbitals shifts with a band edge from r²SCAN to HSE06, which leaves its level (+4/+3) unsettled.", "At a charge of −2, it has 2 Ti at 1.86 to 1.97 Å. At a charge of 0, it has 1 O at 1.50 Å, and one O atom has moved 0.8 Å away from it. At a charge of +1, with one unpaired electron and 83% of the atoms' spin on two O, it has 1 O at 1.35 Å, and one O atom has moved 0.7 Å away from it. At a charge of +2, it has 2 O at 1.47 Å. At a charge of +3, with one unpaired electron and 82% of the atoms' spin on three O, it has 2 O at 1.36 Å, and one O atom has moved 1.0 Å towards it.", "From its element at 0 K, whatever else that would form, it costs 1.10 eV less.", "At a charge of +1 the defect can capture an electron from the conduction-band bottom, which frees 3.27 eV. The atoms then move, by 2.7 amu^½ Å in mass-weighted distance, and give 1.61 eV to phonons, so the emission peaks at 1.66 eV. Of that relaxation, 0.34 eV is the correction for the cell's size, mostly for the ions' polarisation beyond it. The motion and its forces are only those within the cell. By the forces that set off that motion, the phonons' mean energy is 73 meV, and so the Huang–Rhys factor is 22. That makes the band 0.81 eV wide at half its height in the cold, and 0.86 eV at 300 K. The two states' parabolas cross 0.43 eV up, which is the classical barrier to capture without light. Any error in HSE06's gap passes into these energies. Stiff modes rule the phonons' mean energy, so the Huang–Rhys factor is a lower bound. The electron is taken from its band's edge, though by this method it first traps itself in this crystal, by 0.24 eV, which would lower the zero-phonon line by as much. In our tests in GaN, this method's emission peaks were 0.15 to 0.9 eV too low.", "The energy at a charge of +4 turns on whether one of its orbitals shifts with a band edge from r²SCAN to HSE06, so neither that nor its levels are settled. Whether a charge more positive than +3 is stable isn't known, since that turns on an energy that this method can't give.", "These numbers aren't settled, and are only for information. With the Fermi level at the valence-band top, the formation energy came out at −0.64 eV at a charge of +4. Counted from the valence-band top, the runs put the level (+4/+3) at 0.04 eV.", "O₂ is taken as no richer than at 1000 K and 1 bar, and all else is at 0 K. With the Fermi level less than 0.20 eV above the valence-band top, or less than 0.45 eV below the conduction-band bottom, its energy is below zero, so it would form until it had pushed the Fermi level back.", "The level (+3/+2) lies inside r²SCAN's own valence band, and would leave the gap if it moved with that edge to HSE06's. By this method, the last hole at a charge of +3 is bound hardly more deeply, if at all, than one that traps itself in the perfect crystal, which gains 0.59 eV with its self-interaction avoided. So it may belong or pass to the host, and that charge may not be stable. Each charge's spin was chosen in PBEsol, at a k-point that splits degenerate levels, so a higher one may be the true one. Only its likeliest places were calculated, so a lower one may have been missed. Only the nearest neighbours are listed, so longer bonds may be left out. In such a compound of Ti, HSE06's gap may be too wide as well as too narrow, and the levels' depths err with it. The edges' error also passes into the formation energies of charged states, and of those with a shallow or localised carrier."]}, "run_times": {"this_property": ["Our DFT code, r²SCAN single point, 9 runs: from 5 s (16 atoms, 48 k-points) to 2.0 min (81 atoms, 1 k-point, spin-polarised, charged cell) on 4 vCPUs, summing to 7.9 min.", "Our DFT code, HSE06 single point with band energies (16 atoms, 30 k-points, bands at 3 k-points): 40 s on 16 vCPUs (AMD EPYC).", "Our DFT code, r²SCAN single point with band energies (16 atoms, 108 k-points, bands at 4 k-points): 7 s on 4 vCPUs (AMD EPYC).", "Our DFT code, r²SCAN DFPT Γ-point phonons, permittivity and Born charges with their ground state (16 atoms, 48 k-points, further k-points of its own for the field's response): 28 s on 16 vCPUs (AMD EPYC).", "pydefect, finite-size charge corrections, 26 runs: 2 to 3 s each on 4 vCPUs (AMD EPYC), summing to 64 s.", "Its runs, timed or not, include those on the perfect crystal, and any on an element, but not those behind its hull of competing phases."]}}